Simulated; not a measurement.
{"formula": "Rb2ThCl8", "space_group": "C2/m", "property": "orbital make-up of the electronic states", "method": {"name": "r²SCAN+rVV10, with Löwdin's projections of the states", "program": "our DFT code", "known_error": "In our tests on 61 crystals, our DFT code and VASP agreed within 0.05 eV on a centre and 1 point on a share nine times in ten, but another choice of orbitals often changes a share by 10 to 60% of itself, and typically moves a centre by 0.1 eV, or by 0.3 for an early metal's d and 0.7 for a metal's p."}, "notes": ["Our DFT code projects the states on free atoms' orbitals, made orthogonal by Löwdin's method, and our own script averages over energy, so counts and shares are approximate.", "A shell's centre is the mean energy of the middle 80% of its filled states, over all its element's atoms, and its marks are the means around their 10% and 90% points. Its count includes its share of the bonds, so a formally empty shell has one too.", "Energies are from the valence-band top, and states are counted down to −12 eV, or −17 for Rb 4p, Th 6d and Cl 3p. A shell may have gaps between its marks, so its centre is a mean and needn't be a level. Weight in a distant band can pull a mark far out, and the centre too.", "The shares of the highest filled and the lowest empty state are means over any states that are degenerate with them. Those within 0.3 eV can differ, since a flatter band nearby can outweigh that state.", "In reality the 5f states of Th are much changed by spin–orbit coupling and by correlation, which are left out, so their figures are only a rough guide.", "The rest of the states lies in shells that aren't named, such as most elements' outer s, or in no orbital, as between the atoms. Most metals' empty p shells aren't projected on, so their neighbours' counts and shares take in part of that weight.", "The d shell of Th is wide enough to take in part of the neighbours' states, so its weight in the filled states can be too high.", "The f shell of Th is empty in the free atom, so its count is mixed in from other states, and its weight in the filled states depends much on the projection.", "These states are calculated without spin–orbit coupling, which would split Rb 4p, Th 5f and Th 6d.", "The remaining notes are on the crystal's structure and ground state.", "The gap of a halide in r²SCAN+rVV10 is typically 25 to 35% too narrow, by our tests."], "caution": "The crystal's structure or ground state is in some doubt; see the notes after the results.", "structure": {"cell": {"a": 10.344, "b": 9.219, "c": 8.367, "beta": 112.86}, "sites": [["Rb", "4i", 0.2398, 0, 0.6218], ["Th", "2a", 0, 0, 0], ["Cl", "4i", 0.2634, 0, 1.0122], ["Cl", "4i", 0.4291, 0, 0.3733], ["Cl", "8j", 0.0706, 0.1938, 0.2618]], "relaxed_in": "r²SCAN+rVV10", "starting_structure": "a calculated one from the Alexandria database"}, "values": {"filled_shells": {"Rb 4p": {"electrons_per_atom": 6.0, "centre_eV": -8.81, "lower_mark_eV": -8.9, "upper_mark_eV": -8.8}, "Th 6d": {"electrons_per_atom": 2.0, "centre_eV": null, "lower_mark_eV": null, "upper_mark_eV": -1.6}, "Th 5f": {"electrons_per_atom": 0.6, "centre_eV": -1.07, "lower_mark_eV": -1.4, "upper_mark_eV": -0.7}, "Cl 3p": {"electrons_per_atom": 5.4, "centre_eV": -1.45, "lower_mark_eV": -3.5, "upper_mark_eV": -0.5}}, "shares_within_0.3_eV_of_the_valence_band_top_percent": {"Cl 3p": 98, "Th 5f": 1, "the rest": 1}, "shares_within_0.3_eV_of_the_conduction_band_bottom_percent": {"Cl 3p": 90, "Th 5f": 1, "Th 6d": 1, "the rest": 8}, "shares_of_the_highest_filled_state_percent": {"Cl 3p": 98, "Th 5f": 2}, "shares_of_the_lowest_empty_state_percent": {"Cl 3p": 89, "Th 6d": 2, "the rest": 9}}, "ground_state": {"method": "r²SCAN+rVV10", "program": "our DFT code", "energy_above_hull_meV_per_atom": 73, "magnetic_order": "none"}, "notes_on_the_results": {"notes": ["Part of Th 6d lies far down, among the s bands, which pull its lower mark down to −13.6 eV, and can pull its centre too, which comes out at −3.87 eV, so neither is given as a value.", "The highest energy at which Rb 4p holds most of the states is −8.73 eV, and the next band begins 3.55 eV above that.", "The remaining notes are on the crystal's structure and ground state.", "The crystal's relaxation moved far from the starting structure."]}, "run_times": {"this_property": ["Our DFT code, r²SCAN+rVV10 single point with density of states (11 atoms, 4×4×4 k-mesh, 648-point k-mesh for the density of states): 20 s on 16 vCPUs (AMD EPYC)."]}}